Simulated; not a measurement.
{"formula": "VOCl", "space_group": "Pmmn", "property": "magnetic ordering temperature, exchange couplings and magnons", "method": {"name": "r²SCAN+U+rVV10 (U = 1 eV on V) fit to collinear orders' energies, with a classical Monte Carlo", "program": "The DFT code and UppASD 6.0.2", "known_error": "On oxides and fluorides with a U it was mostly too low, and came within a quarter of the measured ordering temperature for 7 of 9 in our first test but only 1 of 11 in a second, where it gave 0.1 to 2 times the measured one, and it was far too high for a ferromagnetic iodide."}, "notes": ["The couplings are from the energies of collinear orders, with the relaxed crystal held. 22 runs were made, in cells of up to 24 atoms. The k-meshes have 24 to 100 points. The order's distortion, which is averaged out of the structure, is left out of these runs too. It lowers the calculated order, so the model can understate that order's stability and its ordering temperature.", "The Curie–Weiss temperature is much rougher than an ordering temperature, and can have the wrong sign where couplings compete.", "A coupling's neighbours are the number of such pairs that an atom of its first site has, on average.", "With the same couplings, quantum spins S would have mean-field and Curie–Weiss temperatures (S + 1)/S times as large as these classical ones.", "With a U the couplings and magnons may still be too strong. Classical spins order too low, which can hide that in the temperature.", "The remaining notes are on the crystal's structure and ground state.", "In our tests on oxides, the gap in r²SCAN with a U missed measured ones by 0.5 eV on average, and was about as often too wide as too narrow.", "r²SCAN+U+rVV10 can choose the wrong magnetic order, or give one to a crystal that really has none."], "caution": "Some of these results are doubtful; see the notes after them.", "structure": {"origin_choice": 2, "cell": {"a": 3.31, "b": 3.753, "c": 7.917}, "sites": [["V", "2a", 0.25, 0.25, 0.1166], ["O", "2b", 0.25, 0.75, 0.0457], ["Cl", "2b", 0.25, 0.75, 0.6687]], "relaxed_in": "r²SCAN+U+rVV10 (U = 1 eV on V)", "starting_structure": "a measured one from the Crystallography Open Database"}, "values": {"neel_temperature_K": 33, "mean_field_temperature_K": 83, "curie_weiss_temperature_K": -29, "model_keeps_the_order": true, "magnon_bandwidth_meV": 27, "fastest_magnon_speed_km_per_s": 11, "mean_spins_with_what_they_induce_μB": {"V": 2.0}, "chief_couplings": [{"pair": "V–V", "distance_Å": 3.11, "neighbours": 4, "spins": "half opposed", "J_meV": 3.41}, {"pair": "V–V", "distance_Å": 3.31, "neighbours": 2, "spins": "opposed", "J_meV": -4.39}, {"pair": "V–V", "distance_Å": 3.75, "neighbours": 2, "spins": "opposed", "J_meV": -6.74}, {"pair": "V–V", "distance_Å": 5.0, "neighbours": 4, "spins": "parallel", "J_meV": -0.05}, {"pair": "V–V", "distance_Å": 5.62, "neighbours": 4, "spins": "half opposed", "J_meV": 0.13}, {"pair": "V–V", "distance_Å": 6.15, "neighbours": 4, "spins": "half opposed", "J_meV": 0.28}, {"pair": "V–V", "distance_Å": 6.57, "neighbours": 4, "spins": "half opposed", "J_meV": 0.01}, {"pair": "V–V", "distance_Å": 6.62, "neighbours": 2, "spins": "parallel", "J_meV": -0.24}]}, "measured": ["The measured magnetic order is antiferromagnetic, doubling all three axes, at 2 K, by neutron diffraction, on a powder (Komarek et al., arXiv:0902.0544, 2009).", "The measured Néel temperature is about 79 K, by magnetic susceptibility and specific heat, on a single crystal (Glawion et al., arXiv:0909.2029, 2009).", "A real order can be non-collinear, or repeat over a longer distance than any of the few arrangements that are calculated.", "Measured: Néel temperature 80.5 K (orthorhombic).", "Measured: Néel temperature 80 K."], "ground_state": {"method": "r²SCAN+U+rVV10", "program": "dft", "energy_above_hull_meV_per_atom": 0, "magnetic_order": "antiferromagnetic"}, "notes_on_the_results": {"notes": ["They are fitted to E = −Σ J e·e over pairs of unit vectors, so a positive J favours parallel spins. There are 8 couplings, out to 6.6 Å, which take in those of longer bonds. The fit misses the energies by 0.02 meV per spin, where those energies span 30 meV per spin.", "All of one atom's couplings add up to: V +21.6 meV. In such a sum each counts as positive where it favours this order. In the model, parallel spins lie 15 meV per spin above this order, with the structure held.", "In the model this order is stable against every small turn, so no spiral, canting or other order lies lower.", "In one direction its order has next to no stiffness, since its layers or chains are hardly coupled or since couplings cancel, and a lone layer or chain of such spins never quite orders. So the Monte Carlo's figure is only an estimate: the temperature at which the order spreads across the finite sample that was simulated, or across one of its layers. Whether and where the real crystal orders would depend on its anisotropy and on quantum fluctuations, which are left out.", "The magnons are from linear spin-wave theory without anisotropy. The lowest branch's long waves travel at up to 8.1 km/s. Another branch, with little or no gap, reaches 11 km/s, by the same theory in our own scripts. The second is taken as the magnons' speed.", "The remaining notes are on the crystal's structure and ground state.", "In its magnetic order, a distortion strains the crystal by up to 0.3%, which is averaged out in the structure that is given."]}, "run_times": {"this_property": ["r²SCAN+U+rVV10 single point, 14 runs (spin-polarised): from 11 s (6 atoms, 100 k-points) to 54 s (24 atoms, 24 k-points) on 4 vCPUs (AMD EPYC), summing to 4.8 min.", "r²SCAN+U+rVV10 single point, 8 runs (24 atoms, spin-polarised): from 10 s to 21 s (both of those: 40 k-points) on 16 vCPUs (AMD EPYC), summing to 1.9 min.", "UppASD, classical Heisenberg Monte Carlo temperature scan with the model's ground state and spin waves (4 spins and 52 couplings per cell, supercells of some thousands of spins): 64 s on 16 vCPUs (AMD EPYC).", "Together these used 66 vCPU-minutes."]}}